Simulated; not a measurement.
{"material": "amorphous In₆₂Si₂₃Ga₁₅ oxide", "family": "amorphous oxide semiconductors", "design": {"base": "In", "second": "Ga", "second_percent": 15, "third": "Si", "third_percent": 23, "fourth": null, "fourth_percent": 0}, "nominal_atomic_percent": {"Ga": 5.74, "In": 23.71, "O": 61.76, "Si": 8.8}, "method": "One cell of this glass, which learned potentials quenched from the melt and DFT then relaxed. One cell's values scatter about the glass's. Springs kept the hot anions from pairing. So fast a quench leaves more disorder than a real glass has, and the composition may really crystallise or unmix. VASP then calculated the cells in r²SCAN+rVV10 at one k-point, without spin. A cell counts as relaxed if no force is over 0.15 eV/Å. A learned potential proposes how the ions follow a strain or a field, and directions in which it slides are pinned. That can leave one cell's modulus a fifth too high. The moduli are Voigt's averages, an upper bound. Neighbours are counted within 1.32 times the cation's usual distance to its three nearest anions, and their means are over the cations. The mean bond length averages each kind of bond's median. The formation energy is from the elements' crystals and molecules, whose runs had their own cutoff and k-meshes, with no correction. The electrons' responses are plain r²SCAN's. ε∞ is from our DFT code, by perturbation theory on a 3×3×3 mesh, with the cells as VASP had relaxed them. The ions' part of κ is VASP's, with Born charges from a finite field at one k-point. The spectrum is VASP's, of independent electrons on a 3×3×3 mesh, with the empty bands raised by HSE06's shift. Tauc's line is fitted where α is 30,000 to 200,000 per cm, and no gap is given where it ends well below the cells' lowest transitions. The index is at 633 nm, from our DFT code's ε∞, with that spectrum's dispersion.", "check_against_measurements": {"summary": "Against measurements on dense films and bulk glasses of oxides and oxynitrides, this method's mean error, and its root-mean-square error in a change, were: density 1% low and 5% (45 cases); Young's modulus 18% low and 21% (29 cases); index 1% high and 3% (34 cases); dielectric constant κ 3% low and 37% (76 cases); Tauc gap 13% low and 23% (31 cases, and 1 with no value). Over amorphous materials of all sorts, they were 1% high and 2% for 50 bond lengths, and 1% high and 13% for 53 coordination numbers. No formation energy or thermal conductivity was compared. Those cases had ε∞ from VASP's finite field at one k-point, so the index and κ with our DFT code's ε∞ haven't been compared with measurements.", "properties": {"density": {"bar": "met", "least_change_taken_as_resolved": "12%"}, "Young's modulus": {"bar": "missed, with an error in a change of 21% (23% among films), against a bar of 11% and 64% for predicting no change", "least_change_taken_as_resolved": "26%"}, "refractive index": {"bar": "missed, with an error in a change of 4.1% among films, against a bar of 3.5% and 19% for predicting no change", "least_change_taken_as_resolved": "7%"}, "dielectric constant κ": {"bar": "missed, with an error in a change of 37% (45% among films), against a bar of 15% and 90% for predicting no change", "least_change_taken_as_resolved": "57%"}, "mean bond length": {"bar": "missed, with an error in a change of 2.7% among films, against a bar of 2% and 22% for predicting no change", "least_change_taken_as_resolved": "4%"}, "mean coordination number": {"bar": "missed, with an error in a change of 13% (15% among films), against a bar of 10% and 69% for predicting no change", "least_change_taken_as_resolved": "17%"}}}, "atoms_in_the_cell": {"Ga": 6, "In": 24, "O": 63, "Si": 9}, "density_g_per_cm3": 5.657, "youngs_modulus_gpa": 114.533, "mean_coordination": 5.077, "mean_bond_length_angstrom": 2.024, "formation_energy_ev_per_atom": -2.118, "static_dielectric_constant": 11.966, "refractive_index": 1.97, "bulk_modulus_gpa": 104.03, "shear_modulus_gpa": 43.499, "electronic_dielectric_constant": 3.737, "hse06_gap_between_levels_at_gamma_ev": 2.566, "failures": [], "structure_from_the_learned_potential": {"cubic_cell_side_angstrom": 10.933, "positions_angstrom": {"Ga": [[10.205, 3.944, 3.569], [5.619, 4.239, 9.618], [0.094, 8.927, 1.174], [8.738, 0.136, 7.76], [8.002, 3.567, 0.801], [4.033, 6.7, 8.145]], "In": [[9.447, 7.867, 8.024], [7.838, 6.35, 2.702], [7.218, 5.651, 7.108], [8.507, 9.672, 4.921], [2.519, 4.088, 10.834], [0.659, 10.156, 8.825], [10.196, 5.649, 0.173], [4.616, 6.574, 4.702], [10.789, 2.164, 0.976], [8.31, 1.062, 2.889], [3.155, 9.553, 3.173], [1.843, 6.248, 2.769], [1.755, 8.092, 5.867], [4.545, 3.568, 6.432], [5.03, 5.377, 1.594], [2.797, 7.858, 10.86], [9.992, 1.781, 5.83], [5.328, 9.769, 9.745], [3.941, 0.116, 6.384], [2.502, 3.079, 3.329], [0.24, 2.381, 8.75], [8.613, 10.892, 10.751], [5.343, 1.74, 0.688], [6.104, 9.243, 1.925]], "O": [[0.976, 4.508, 3.216], [10.922, 3.657, 5.384], [1.563, 1.235, 3.934], [8.796, 7.757, 4.148], [4.014, 9.034, 1.277], [1.098, 9.719, 2.696], [9.789, 4.075, 1.598], [3.003, 6.006, 0.91], [2.717, 3.974, 5.43], [0.326, 6.942, 4.835], [9.382, 3.011, 7.748], [0.707, 4.431, 9.799], [5.987, 5.868, 10.512], [2.572, 0.025, 8.207], [10.724, 0.952, 10.212], [6.676, 8.395, 10.713], [2.338, 2.351, 9.598], [8.202, 0.525, 6.062], [9.148, 2.508, 4.041], [10.417, 0.704, 2.359], [3.961, 1.848, 2.432], [6.959, 3.856, 8.166], [0.398, 7.055, 1.39], [2.724, 9.872, 5.279], [6.697, 2.919, 10.434], [5.466, 9.911, 7.479], [5.7, 8.365, 5.217], [4.951, 10.558, 3.411], [6.368, 1.808, 2.763], [4.329, 0.695, 10.038], [10.671, 6.629, 9.252], [6.972, 4.55, 1.973], [9.191, 9.739, 8.986], [7.972, 1.288, 9.02], [1.209, 9.188, 10.626], [7.614, 10.098, 3.139], [7.978, 6.664, 8.981], [8.591, 1.787, 0.96], [2.383, 6.334, 9.19], [4.463, 4.812, 8.275], [1.02, 5.222, 7.215], [4.498, 3.733, 0.2], [0.414, 8.603, 7.399], [8.367, 6.577, 0.638], [3.848, 5.009, 3.277], [9.333, 9.38, 0.967], [4.045, 8.23, 9.279], [5.863, 7.24, 7.587], [10.562, 0.606, 7.523], [10.44, 10.65, 4.734], [3.344, 6.892, 6.455], [4.272, 1.857, 7.666], [1.462, 2.584, 7.149], [5.838, 5.034, 5.631], [8.938, 3.867, 10.09], [1.697, 2.894, 1.323], [9.16, 5.388, 4.021], [7.81, 8.834, 6.778], [5.927, 7.156, 2.627], [9.107, 6.385, 6.458], [2.895, 7.6, 3.867], [4.716, 1.697, 5.05], [6.447, 10.821, 0.42]], "Si": [[9.694, 6.64, 4.944], [1.319, 3.898, 6.27], [0.481, 0.133, 3.495], [3.319, 1.305, 8.903], [8.177, 2.965, 8.9], [6.165, 8.607, 6.729], [7.242, 6.919, 10.399], [5.043, 1.25, 3.509], [0.973, 5.714, 8.741]]}}, "structure_relaxed_by_dft": {"cubic_cell_side_angstrom": 10.919, "positions_angstrom": {"Ga": [[10.198, 3.935, 3.561], [5.602, 4.233, 9.6], [0.087, 8.924, 1.186], [8.7, 0.106, 7.729], [7.999, 3.56, 0.801], [4.028, 6.696, 8.135]], "In": [[9.449, 7.851, 8.013], [7.831, 6.348, 2.687], [7.222, 5.637, 7.093], [8.469, 9.652, 4.912], [2.517, 4.083, 10.821], [0.653, 10.152, 8.818], [10.187, 5.643, 0.178], [4.625, 6.569, 4.686], [10.787, 2.154, 0.961], [8.31, 1.047, 2.881], [3.159, 9.56, 3.18], [1.842, 6.25, 2.778], [1.762, 8.087, 5.855], [4.554, 3.567, 6.429], [5.018, 5.373, 1.594], [2.788, 7.855, 10.852], [9.974, 1.775, 5.821], [5.31, 9.768, 9.735], [3.933, 0.128, 6.384], [2.51, 3.076, 3.331], [0.211, 2.394, 8.734], [8.591, 10.868, 10.728], [5.342, 1.74, 0.688], [6.094, 9.229, 1.918]], "O": [[0.987, 4.502, 3.213], [10.903, 3.658, 5.383], [1.56, 1.237, 3.944], [8.791, 7.751, 4.137], [4.007, 9.035, 1.279], [1.099, 9.699, 2.705], [9.783, 4.072, 1.592], [2.997, 5.998, 0.911], [2.724, 3.961, 5.427], [0.342, 6.928, 4.811], [9.338, 3.001, 7.721], [0.695, 4.425, 9.787], [5.97, 5.865, 10.492], [2.563, 0.026, 8.201], [10.711, 0.942, 10.187], [6.672, 8.39, 10.682], [2.314, 2.36, 9.584], [8.162, 0.529, 6.028], [9.138, 2.497, 4.031], [10.417, 0.704, 2.351], [3.955, 1.83, 2.435], [6.929, 3.844, 8.139], [0.392, 7.049, 1.399], [2.715, 9.875, 5.279], [6.701, 2.907, 10.394], [5.459, 9.906, 7.471], [5.727, 8.351, 5.209], [4.962, 10.544, 3.431], [6.372, 1.807, 2.755], [4.304, 0.699, 10.045], [10.662, 6.631, 9.252], [6.96, 4.546, 1.967], [9.183, 9.713, 8.982], [7.948, 1.263, 8.995], [1.208, 9.189, 10.623], [7.598, 10.075, 3.123], [7.977, 6.636, 8.956], [8.585, 1.776, 0.953], [2.385, 6.323, 9.193], [4.43, 4.801, 8.266], [1.024, 5.22, 7.207], [4.498, 3.72, 0.21], [0.43, 8.588, 7.393], [8.354, 6.564, 0.628], [3.848, 4.999, 3.282], [9.304, 9.371, 0.985], [4.035, 8.229, 9.27], [5.861, 7.227, 7.586], [10.53, 0.596, 7.501], [10.409, 10.628, 4.727], [3.351, 6.889, 6.437], [4.271, 1.861, 7.673], [1.453, 2.572, 7.142], [5.838, 5.034, 5.625], [8.937, 3.848, 10.063], [1.711, 2.873, 1.324], [9.148, 5.38, 4.007], [7.811, 8.839, 6.796], [5.915, 7.145, 2.624], [9.11, 6.378, 6.445], [2.909, 7.603, 3.86], [4.719, 1.711, 5.054], [6.439, 10.813, 0.42]], "Si": [[9.692, 6.628, 4.928], [1.321, 3.894, 6.262], [0.481, 0.129, 3.501], [3.303, 1.312, 8.9], [8.135, 2.944, 8.89], [6.163, 8.597, 6.733], [7.232, 6.91, 10.37], [5.049, 1.253, 3.513], [0.974, 5.71, 8.734]]}}, "run_times": ["r²SCAN response to a field in our DFT code, 4 runs (102 atoms): 26 to 28 s each on one H100."]}